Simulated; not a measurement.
{"material": "TaB₂ on GaN(10-10)", "family": "contacts to nitride semiconductors", "design": {"semiconductor": "GaN", "face": "(10-10)", "contact": "TaB2"}, "name": "TaB₂ on GaN(10-10)", "semiconductor": "GaN", "semiconductor_face": "(10-10)", "contact": "TaB2", "contact_structure": "AlB₂ type", "contact_space_group": "P6/mmm", "spin": "none, so any magnetic order is left out", "terminating_element": null, "segregated_element": null, "method": "Periodic cells of alternating semiconductor and contact, each with two interfaces and its own orientation of the contact, which takes the strain. The learned potential PET-MAD chose each cell's endings and arrangement. Our DFT code then relaxed all but the semiconductor's middle in r²SCAN (PAW, 480 eV). A barrier joins r²SCAN's Fermi level to the bulk's HSE06 band edges through the electrostatic potential in that middle, with spin–orbit coupling in the valence edge. It and the interface energy are means of the cell's two interfaces. The interface energy is against the bulk semiconductor and the strained contact, whose strain energy is the learned potential's, at the chemical potentials given, which are in the middle of any range that is left free, and against the pure element for any added atoms. That with no reservoir has each cell at the potentials that favour it least, of those that the two crystals allow. A relaxation has settled once its forces are under 0.12 eV/Å and the next step promises under 0.03 eV, or once they are under 0.35 eV/Å and two steps have gained under 0.03 eV.", "check_against_measurements": {"summary": "This method failed its comparison with measurements on such contacts. Against published electron barriers of 13 contacts on GaN and AlN, it was 1.16 eV off (root mean square), though studies of n-type and p-type layers differ by more than that among themselves. Within one study, the difference between two contacts was 1.00 eV off, which is worse than the 0.42 eV of predicting none. AlGaN₂, BN, most compounds and interface energies are unchecked. That comparison came before the search was made to favour stoichiometric faces, and a rerun of most of its cases was still worse than predicting none. The calculated gaps of GaN and AlN are 3.15 and 5.61 eV, against a measured 3.43 (Liu et al., MRS Proceedings) and 6.02 (Physical Review B 82, 075208, 2010). So these values are this method's, and aren't known to be a real contact's.", "properties": {}}, "notes": ["every interface is clean and at 0 K; the search lets the outer 3 to 4 Å of each crystal mix, which for a reactive metal can take up most or all of the contact, as that may be only 11 Å thick", "the search is short and can miss the lowest arrangement, and the barriers have no image lowering or band bending", "the k-mesh is shifted to leave out the zone's centre, so states at a band's very edge aren't sampled; a negative barrier means that the Fermi level lies in the band, and its size is rough", "VASP supplied the band edges' small steps from the k-mesh to the true extrema, and the spin–orbit shift", "in choosing the cells, any more or less N than a stoichiometric face has was priced at whichever end of the semiconductor's range of chemical potentials favours it least"], "caution": "Some of these results are doubtful; see the notes after them.", "electron_barrier_eV": 0.57, "hole_barrier_eV": 2.58, "hse06_band_gap_eV": 3.15, "interface_energy_J_per_m2": 1.52, "interface_energy_with_no_reservoir_J_per_m2": 2.44, "values_are": "means over the cells", "cells_without_a_result": 0, "barrier_standard_error_eV": 0.29, "barrier_standard_error_is": "from these cells' scatter", "chemical_potentials_against_the_elements_eV": {"Ga": -0.65, "N": -0.65, "Ta": -1.02, "B": -0.51}, "cells": [{"contact_face": "(0001)", "contact_strains_percent": [3.2, -3.0], "area_angstrom2": 33.1, "formula": "B32Ga28N28Ta20", "electron_barrier_eV": 0.28, "hole_barrier_eV": 2.87, "interface_energy_J_per_m2": 1.64, "k_mesh": [6, 6, 1], "largest_force_eV_per_angstrom": 0.066, "relaxation_settled": true, "thickest_mixed_layer_angstrom": 0.0, "contact_atoms": 52, "contact_atoms_over_3.6_angstrom_from_the_semiconductors": 32, "structure_from_the_learned_potential": {"lattice_angstrom": [[3.188, 5.194, 0.0], [-3.188, 5.194, 0.0], [1.593, 0.014, 34.907]], "species": ["B", "B", "B", "B", "B", "B", "B", "B", "Ta", "Ta", "Ta", "Ta", "N", "N", "Ga", "Ga", "Ga", "Ga", "N", "N", "N", "N", "Ga", "Ga", "Ga", "N", "Ga", "N", "Ga", "N", "Ga", "N", "Ga", "N", "Ga", "N", "Ga", "N", "Ga", "N", "Ga", "N", "Ga", "N", "Ga", "N", "Ga", "N", "Ga", "N", "Ga", "N", "Ga", "N", "Ga", "N", "Ga", "Ga", "N", "N", "N", "N", "Ga", "Ga", "Ga", "Ga", "N", "N", "Ta", "Ta", "Ta", "Ta", "B", "B", "B", "B", "B", "B", "B", "B", "Ta", "Ta", "Ta", "Ta", "B", "B", "B", "B", "B", "B", "B", "B", "Ta", "Ta", "Ta", "Ta", "B", "B", "B", "B", "B", "B", "B", "B", "Ta", "Ta", "Ta", "Ta"], "cartesian_positions_angstrom": [[-0.004, 5.948, -12.509], [-0.004, 0.754, -12.509], [1.59, 5.068, -12.494], [-1.598, 5.068, -12.494], [-0.004, 7.658, -12.485], [-0.004, 2.464, -12.485], [1.59, 3.318, -12.453], [-1.599, 3.318, -12.453], [-0.005, 4.26, -10.961], [-0.005, 9.454, -10.961], [1.588, 6.738, -10.856], [-1.601, 6.738, -10.856], [-0.004, 0.625, -9.422], [-0.004, 5.819, -9.422], [-0.002, 2.602, -8.974], [-0.001, 7.796, -8.974], [-0.001, 10.406, -7.47], [-0.001, 5.212, -7.47], [0.001, 8.455, -7.232], [0.001, 3.261, -7.232], [1.594, 5.834, -6.522], [-1.595, 5.834, -6.522], [1.595, 7.779, -6.365], [-1.593, 7.779, -6.365], [1.594, 5.199, -4.612], [1.594, 3.246, -4.577], [-1.594, 5.199, -4.612], [-1.594, 3.246, -4.577], [0.0, 2.599, -3.682], [0.0, 0.642, -3.682], [0.0, 7.792, -3.682], [0.0, 5.836, -3.682], [0.0, 0.002, -1.841], [0.0, 8.433, -1.841], [0.0, 5.196, -1.841], [0.0, 3.239, -1.841], [1.594, 2.599, -0.92], [-1.594, 5.836, -0.92], [-1.594, 2.599, -0.92], [1.594, 5.836, -0.92], [-1.594, 5.196, 0.92], [-1.594, 3.239, 0.92], [1.594, 5.196, 0.92], [1.594, 3.239, 0.92], [0.0, 7.792, 1.841], [0.0, 5.836, 1.841], [0.0, 2.599, 1.841], [0.0, 0.642, 1.841], [0.0, 5.196, 3.682], [0.0, 3.239, 3.682], [0.0, 0.002, 3.682], [0.0, 8.433, 3.682], [-1.594, 2.605, 4.613], [1.594, 5.845, 4.577], [1.595, 2.605, 4.613], [-1.594, 5.845, 4.577], [1.595, 5.187, 6.365], [-1.593, 5.187, 6.365], [1.595, 3.243, 6.522], [-1.593, 3.243, 6.522], [0.0, 0.672, 7.232], [0.0, 5.866, 7.232], [0.002, 2.624, 7.472], [0.002, 7.818, 7.471], [-0.003, 10.404, 8.973], [-0.003, 5.21, 8.973], [0.002, 3.234, 9.426], [0.002, 8.428, 9.426], [-1.597, 4.152, 10.858], [1.591, 4.152, 10.858], [-0.003, 1.675, 10.962], [-0.003, 6.869, 10.962], [-1.597, 5.927, 12.452], [1.591, 5.927, 12.452], [-0.003, 5.074, 12.486], [-0.003, 10.268, 12.486], [-1.597, 7.676, 12.495], [1.591, 7.676, 12.495], [-0.003, 3.363, 12.51], [-0.003, 8.557, 12.51], [-0.003, 1.61, 14.123], [-1.598, 4.217, 14.132], [1.591, 4.216, 14.132], [-0.003, 6.804, 14.123], [-1.598, 5.944, 15.793], [-0.004, 3.344, 15.794], [-0.004, 8.538, 15.794], [1.591, 5.944, 15.793], [-1.598, 7.676, 15.792], [-0.004, 5.082, 15.797], [-0.004, 10.276, 15.797], [1.59, 7.676, 15.792], [-0.004, 1.616, 17.458], [-1.599, 4.213, 17.446], [1.59, 4.213, 17.446], [-0.004, 6.81, 17.458], [-1.599, 5.941, 19.113], [-0.004, 3.348, 19.113], [-0.004, 8.542, 19.113], [1.59, 5.941, 19.113], [-1.599, 7.68, 19.111], [-0.005, 5.079, 19.115], [-0.005, 10.273, 19.115], [1.59, 7.68, 19.111], [-0.005, 1.62, 20.774], [-1.599, 4.209, 20.784], [1.589, 4.209, 20.784], [-0.005, 6.814, 20.774]]}, "structure_relaxed_in_r2scan": {"lattice_angstrom": [[3.188, 5.194, 0.0], [-3.188, 5.194, 0.0], [1.593, -0.001, 34.868]], "species": ["B", "B", "B", "B", "B", "B", "B", "B", "Ta", "Ta", "Ta", "Ta", "N", "N", "Ga", "Ga", "Ga", "Ga", "N", "N", "N", "N", "Ga", "Ga", "Ga", "N", "Ga", "N", "Ga", "N", "Ga", "N", "Ga", "N", "Ga", "N", "Ga", "N", "Ga", "N", "Ga", "N", "Ga", "N", "Ga", "N", "Ga", "N", "Ga", "N", "Ga", "N", "Ga", "N", "Ga", "N", "Ga", "Ga", "N", "N", "N", "N", "Ga", "Ga", "Ga", "Ga", "N", "N", "Ta", "Ta", "Ta", "Ta", "B", "B", "B", "B", "B", "B", "B", "B", "Ta", "Ta", "Ta", "Ta", "B", "B", "B", "B", "B", "B", "B", "B", "Ta", "Ta", "Ta", "Ta", "B", "B", "B", "B", "B", "B", "B", "B", "Ta", "Ta", "Ta", "Ta"], "cartesian_positions_angstrom": [[-0.002, 5.966, -12.495], [-0.002, 0.772, -12.495], [1.592, 5.072, -12.477], [-1.596, 5.072, -12.477], [-0.002, 7.672, -12.495], [-0.002, 2.478, -12.495], [1.592, 3.335, -12.443], [-1.596, 3.335, -12.443], [-0.002, 4.27, -10.966], [-0.002, 9.464, -10.966], [1.592, 6.728, -10.858], [-1.596, 6.728, -10.858], [-0.002, 0.599, -9.396], [-0.002, 5.793, -9.396], [-0.002, 2.61, -8.996], [-0.002, 7.804, -8.996], [-0.001, 10.408, -7.472], [-0.001, 5.214, -7.472], [-0.0, 8.457, -7.226], [-0.0, 3.263, -7.226], [1.594, 5.84, -6.501], [-1.595, 5.84, -6.501], [1.594, 7.788, -6.372], [-1.595, 7.788, -6.372], [1.594, 5.2, -4.626], [1.594, 3.246, -4.565], [-1.594, 5.2, -4.626], [-1.594, 3.246, -4.565], [0.0, 2.599, -3.682], [0.0, 0.642, -3.682], [0.0, 7.792, -3.682], [0.0, 5.836, -3.682], [0.0, 0.002, -1.841], [0.0, 8.433, -1.841], [0.0, 5.196, -1.841], [0.0, 3.239, -1.841], [1.594, 2.599, -0.92], [-1.594, 5.836, -0.92], [-1.594, 2.599, -0.92], [1.594, 5.836, -0.92], [-1.594, 5.196, 0.92], [-1.594, 3.239, 0.92], [1.594, 5.196, 0.92], [1.594, 3.239, 0.92], [0.0, 7.792, 1.841], [0.0, 5.836, 1.841], [0.0, 2.599, 1.841], [0.0, 0.642, 1.841], [0.0, 5.196, 3.682], [0.0, 3.239, 3.682], [0.0, 0.002, 3.682], [0.0, 8.433, 3.682], [-1.594, 2.603, 4.626], [1.594, 5.844, 4.565], [1.594, 2.603, 4.626], [-1.594, 5.844, 4.565], [1.594, 5.194, 6.374], [-1.595, 5.194, 6.374], [1.594, 3.245, 6.502], [-1.595, 3.245, 6.502], [-0.001, 0.668, 7.228], [-0.001, 5.862, 7.228], [-0.001, 2.619, 7.473], [-0.001, 7.813, 7.473], [-0.002, 10.402, 8.998], [-0.002, 5.208, 8.998], [-0.002, 3.197, 9.399], [-0.002, 8.391, 9.399], [-1.597, 4.132, 10.861], [1.592, 4.132, 10.861], [-0.002, 1.674, 10.97], [-0.002, 6.868, 10.97], [-1.597, 5.932, 12.447], [1.592, 5.932, 12.447], [-0.003, 5.076, 12.499], [-0.003, 10.269, 12.499], [-1.597, 7.67, 12.481], [1.592, 7.67, 12.481], [-0.003, 3.369, 12.5], [-0.003, 8.563, 12.5], [-0.003, 1.63, 14.136], [-1.597, 4.221, 14.13], [1.591, 4.221, 14.13], [-0.003, 6.824, 14.136], [-1.597, 5.951, 15.776], [-0.003, 3.358, 15.791], [-0.003, 8.552, 15.791], [1.591, 5.951, 15.776], [-1.597, 7.687, 15.77], [-0.003, 5.082, 15.787], [-0.003, 10.276, 15.787], [1.591, 7.687, 15.77], [-0.003, 1.624, 17.433], [-1.597, 4.222, 17.44], [1.591, 4.222, 17.44], [-0.003, 6.818, 17.433], [-1.597, 5.954, 19.082], [-0.003, 3.353, 19.097], [-0.003, 8.547, 19.097], [1.591, 5.954, 19.082], [-1.597, 7.679, 19.086], [-0.003, 5.089, 19.103], [-0.003, 10.283, 19.103], [1.591, 7.679, 19.086], [-0.003, 1.623, 20.743], [-1.597, 4.226, 20.736], [1.591, 4.226, 20.736], [-0.003, 6.817, 20.743]]}}, {"contact_face": "(11-20)", "contact_strains_percent": [-3.0, -3.6], "area_angstrom2": 33.1, "formula": "B25Ga32N32Ta16", "electron_barrier_eV": 0.85, "hole_barrier_eV": 2.3, "interface_energy_J_per_m2": 1.4, "rough_electron_barriers_at_the_semiconductors_upper_and_lower_faces_from_the_field_in_its_middle_eV": [0.62, 1.09], "k_mesh": [6, 6, 1], "largest_force_eV_per_angstrom": 0.104, "relaxation_settled": true, "thickest_mixed_layer_angstrom": 0.0, "contact_atoms": 41, "contact_atoms_over_3.6_angstrom_from_the_semiconductors": 32, "structure_from_the_learned_potential": {"lattice_angstrom": [[3.188, 5.194, 0.0], [-3.188, 5.194, 0.0], [-0.0, -0.181, 34.659]], "species": ["Ta", "Ta", "B", "B", "B", "B", "B", "B", "B", "B", "Ta", "Ta", "Ta", "Ta", "Ga", "Ga", "N", "N", "N", "N", "Ga", "Ga", "Ga", "Ga", "N", "N", "N", "N", "Ga", "Ga", "Ga", "N", "Ga", "N", "Ga", "N", "Ga", "N", "Ga", "N", "Ga", "N", "Ga", "N", "Ga", "N", "Ga", "N", "Ga", "N", "Ga", "N", "Ga", "N", "Ga", "N", "Ga", "N", "Ga", "N", "Ga", "N", "Ga", "Ga", "N", "N", "N", "N", "Ga", "Ga", "Ga", "Ga", "N", "N", "N", "N", "Ga", "Ga", "Ta", "Ta", "B", "B", "Ta", "Ta", "B", "B", "B", "B", "B", "B", "B", "Ta", "Ta", "Ta", "Ta", "B", "B", "B", "B", "Ta", "Ta", "B", "B", "B", "B"], "cartesian_positions_angstrom": [[1.601, 2.907, -14.95], [-1.588, 2.907, -14.95], [0.006, 1.176, -14.911], [0.006, 6.369, -14.912], [0.006, 4.643, -14.915], [0.006, 9.837, -14.914], [0.005, 3.782, -13.353], [0.005, 8.976, -13.352], [0.006, 2.029, -13.342], [0.006, 7.223, -13.343], [-1.588, 5.507, -13.329], [1.601, 5.507, -13.329], [1.599, 2.936, -11.939], [-1.59, 2.936, -11.939], [-1.593, 5.335, -10.299], [1.595, 5.335, -10.299], [1.594, 3.27, -9.991], [-1.595, 3.27, -9.991], [0.0, 0.65, -9.248], [0.0, 5.843, -9.248], [-0.0, 2.588, -9.108], [-0.0, 7.782, -9.108], [-0.0, 10.385, -7.388], [-0.0, 5.191, -7.388], [-0.001, 3.237, -7.318], [-0.001, 8.431, -7.318], [-1.595, 5.83, -6.462], [1.594, 5.83, -6.462], [-1.594, 7.785, -6.409], [1.594, 7.785, -6.409], [1.594, 5.197, -4.603], [1.594, 3.24, -4.592], [-1.594, 5.197, -4.603], [-1.595, 3.24, -4.592], [0.0, 2.599, -3.682], [0.0, 0.642, -3.682], [0.0, 7.792, -3.682], [0.0, 5.836, -3.682], [0.0, 0.002, -1.841], [0.0, 8.433, -1.841], [0.0, 5.196, -1.841], [0.0, 3.239, -1.841], [1.594, 2.599, -0.92], [-1.594, 5.836, -0.92], [-1.594, 2.599, -0.92], [1.594, 5.836, -0.92], [-1.594, 5.196, 0.92], [-1.594, 3.239, 0.92], [1.594, 5.196, 0.92], [1.594, 3.239, 0.92], [0.0, 7.792, 1.841], [0.0, 5.836, 1.841], [0.0, 2.599, 1.841], [0.0, 0.642, 1.841], [0.0, 5.196, 3.682], [0.0, 3.239, 3.682], [0.0, 0.002, 3.682], [0.0, 8.433, 3.682], [-1.597, 2.601, 4.596], [1.593, 5.838, 4.599], [1.598, 2.601, 4.596], [-1.594, 5.838, 4.599], [1.591, 5.194, 6.417], [-1.589, 5.194, 6.417], [1.602, 3.239, 6.453], [-1.601, 3.239, 6.454], [0.001, 0.638, 7.329], [0.0, 5.847, 7.345], [0.001, 2.596, 7.343], [0.001, 7.798, 7.389], [0.003, 10.403, 9.13], [0.003, 5.208, 9.147], [0.001, 3.255, 9.168], [-0.0, 8.454, 9.29], [1.615, 5.908, 10.042], [-1.611, 5.906, 10.044], [-1.545, 2.713, 10.249], [1.548, 2.712, 10.252], [1.562, 5.381, 11.974], [-1.547, 5.378, 11.977], [0.011, 3.707, 11.966], [0.007, 9.624, 13.374], [1.57, 2.735, 13.411], [-1.554, 2.735, 13.412], [0.008, 6.242, 13.439], [0.008, 0.971, 13.44], [0.007, 4.495, 13.495], [0.007, 8.788, 14.985], [0.007, 1.862, 14.994], [0.006, 7.063, 15.0], [0.007, 3.591, 15.019], [1.609, 5.328, 15.028], [-1.594, 5.327, 15.028], [-1.59, 2.725, 16.566], [1.605, 2.725, 16.566], [0.006, 4.461, 16.589], [0.006, 9.653, 16.582], [0.006, 6.189, 16.584], [0.007, 0.996, 16.591], [1.602, 5.325, 18.172], [-1.588, 5.325, 18.172], [0.006, 1.863, 18.155], [0.006, 7.056, 18.155], [0.006, 3.592, 18.153], [0.006, 8.786, 18.154]]}, "structure_relaxed_in_r2scan": {"lattice_angstrom": [[3.188, 5.194, 0.0], [-3.188, 5.194, 0.0], [0.002, -0.165, 34.627]], "species": ["Ta", "Ta", "B", "B", "B", "B", "B", "B", "B", "B", "Ta", "Ta", "Ta", "Ta", "Ga", "Ga", "N", "N", "N", "N", "Ga", "Ga", "Ga", "Ga", "N", "N", "N", "N", "Ga", "Ga", "Ga", "N", "Ga", "N", "Ga", "N", "Ga", "N", "Ga", "N", "Ga", "N", "Ga", "N", "Ga", "N", "Ga", "N", "Ga", "N", "Ga", "N", "Ga", "N", "Ga", "N", "Ga", "N", "Ga", "N", "Ga", "N", "Ga", "Ga", "N", "N", "N", "N", "Ga", "Ga", "Ga", "Ga", "N", "N", "N", "N", "Ga", "Ga", "Ta", "Ta", "B", "B", "Ta", "Ta", "B", "B", "B", "B", "B", "B", "B", "Ta", "Ta", "Ta", "Ta", "B", "B", "B", "B", "Ta", "Ta", "B", "B", "B", "B"], "cartesian_positions_angstrom": [[1.592, 2.909, -14.939], [-1.586, 2.909, -14.939], [0.003, 1.168, -14.891], [0.003, 6.359, -14.893], [0.003, 4.655, -14.885], [0.003, 9.851, -14.893], [0.003, 3.778, -13.316], [0.003, 8.974, -13.336], [0.003, 2.038, -13.298], [0.003, 7.228, -13.313], [-1.594, 5.507, -13.326], [1.599, 5.507, -13.326], [1.61, 2.941, -11.916], [-1.605, 2.941, -11.916], [-1.594, 5.351, -10.33], [1.596, 5.351, -10.33], [1.593, 3.276, -9.966], [-1.592, 3.276, -9.966], [0.001, 0.657, -9.247], [0.001, 5.85, -9.248], [0.001, 2.59, -9.103], [0.001, 7.784, -9.104], [0.0, 10.392, -7.402], [0.001, 5.198, -7.403], [0.0, 3.247, -7.305], [0.0, 8.441, -7.306], [-1.594, 5.836, -6.461], [1.595, 5.836, -6.461], [-1.594, 7.79, -6.409], [1.594, 7.79, -6.409], [1.594, 5.198, -4.611], [1.594, 3.242, -4.585], [-1.594, 5.198, -4.611], [-1.594, 3.242, -4.585], [0.0, 2.599, -3.682], [0.0, 0.642, -3.682], [0.0, 7.792, -3.682], [0.0, 5.836, -3.682], [0.0, 0.002, -1.841], [0.0, 8.433, -1.841], [0.0, 5.196, -1.841], [0.0, 3.239, -1.841], [1.594, 2.599, -0.92], [-1.594, 5.836, -0.92], [-1.594, 2.599, -0.92], [1.594, 5.836, -0.92], [-1.594, 5.196, 0.92], [-1.594, 3.239, 0.92], [1.594, 5.196, 0.92], [1.594, 3.239, 0.92], [0.0, 7.792, 1.841], [0.0, 5.836, 1.841], [0.0, 2.599, 1.841], [0.0, 0.642, 1.841], [0.0, 5.196, 3.682], [0.0, 3.239, 3.682], [0.0, 0.002, 3.682], [0.0, 8.433, 3.682], [-1.598, 2.598, 4.603], [1.594, 5.836, 4.594], [1.599, 2.598, 4.603], [-1.593, 5.836, 4.594], [1.591, 5.187, 6.417], [-1.589, 5.187, 6.417], [1.606, 3.233, 6.458], [-1.604, 3.233, 6.457], [0.001, 0.629, 7.318], [0.001, 5.842, 7.331], [0.001, 2.584, 7.352], [0.001, 7.79, 7.412], [0.002, 10.386, 9.13], [0.002, 5.191, 9.143], [0.002, 3.243, 9.165], [0.002, 8.443, 9.31], [1.613, 5.884, 10.004], [-1.608, 5.883, 10.005], [-1.536, 2.686, 10.273], [1.54, 2.687, 10.272], [1.545, 5.402, 11.958], [-1.535, 5.402, 11.958], [0.005, 3.719, 11.951], [0.005, 9.641, 13.263], [1.562, 2.755, 13.418], [-1.552, 2.755, 13.418], [0.005, 6.255, 13.403], [0.005, 0.991, 13.4], [0.005, 4.508, 13.474], [0.005, 8.794, 14.948], [0.005, 1.885, 14.968], [0.005, 7.081, 14.974], [0.005, 3.603, 14.996], [1.616, 5.342, 15.028], [-1.606, 5.342, 15.027], [-1.6, 2.743, 16.566], [1.61, 2.743, 16.566], [0.005, 4.476, 16.568], [0.005, 9.668, 16.565], [0.005, 6.204, 16.564], [0.005, 1.017, 16.57], [1.598, 5.34, 18.139], [-1.587, 5.34, 18.139], [0.005, 1.882, 18.138], [0.005, 7.071, 18.145], [0.005, 3.606, 18.133], [0.005, 8.804, 18.138]]}}], "notes_on_the_results": {"notes": ["at electron barriers under 0.29 eV the Fermi level is inside r²SCAN's own conduction band, whose electrons may hold the barrier up", "the search could add or remove atoms at the chemical potentials given, as if from a reservoir, and the interface energy includes what that gained; had the two crystals been their only source, with pure elements left over, the same cells would give 2.44 J/m², or less if those elements reacted in turn"]}, "run_times": ["structure search with the learned potential PET-MAD, 2 runs (105 to 108 atoms): 372 to 564 s each on 16 vCPUs (AMD EPYC, Intel Xeon).", "r²SCAN relaxation in our DFT code, 2 runs (105 to 108 atoms): 128 to 182 s each on 16 vCPUs (AMD EPYC).", "r²SCAN single point in our DFT code (108 atoms): 303 s on 16 vCPUs (AMD EPYC).", "r²SCAN single point in our DFT code (105 atoms): 220 s on 16 vCPUs (Intel Xeon)."]}